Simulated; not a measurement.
{"formula": "Ca(SH)2", "space_group": "P-3m1", "property": "relaxed structure and formation energy", "method": {"name": "r²SCAN+rVV10", "program": "dft", "known_error": "On layered crystals in our tests, it missed measured formation enthalpies by 0.08 eV per atom and volumes by 1.9% on average. Its competing phases and elements may have used any of our builds. Put on one zero, their energies agreed within 0.13 meV per atom in nine of ten, but about one magnetic run in fifty ended in another state."}, "notes": ["A learned potential took the relaxation's first steps, and DFT finished it. No distortion of lower symmetry was looked for, except any that an order of spins or orbitals brings, so the crystal may be unstable against one.", "The hull is built from a list of measured and predicted phases of these elements, in the same method. Most of those were relaxed by a learned potential and then loosely by DFT, which in a few left the potential's cell as it was.", "The formation energy leaves out zero-point energy, which matters with so much hydrogen.", "The formation energy is relative to fcc Ca, H₂ molecules and orthorhombic S₈.", "Our list of phases has no other structure of this formula, so none was compared.", "The gap in r²SCAN+rVV10 is typically 20 to 30% too narrow, by our tests."], "values": {"formation_energy_eV_per_atom": -1.048, "energy_above_hull_meV_per_atom": 51, "cohesive_energy_eV_per_atom": 3.66, "band_gap_eV": 3.73, "gap_is_direct": false, "least_direct_gap_eV": 4.23, "density_g_per_cm3": 1.86, "volume_Å3_per_atom": 18.98, "magnetic_order": "none", "dimensions_of_bonding": 2, "is_polar": false, "nearest_neighbours_Å": {"H–S": 1.34, "Ca–S": 2.84}, "neighbours": {"Ca": "6 S at 2.84 Å [CaS₆ octahedron, angles 80 to 100°]", "H": "1 S at 1.34 Å, facing 3 S at 3.08 Å (S–H···S 126°, beyond van der Waals contact)", "S": "1 H at 1.34 Å and 3 Ca at 2.84 Å"}, "lowest_mixture_of_other_formulas": [{"formula": "H2S", "space_group": "Pbcm", "share_of_atoms": 0.6, "formation_energy_eV_per_atom": -0.175, "structure_is_from": "the Materials Project"}, {"formula": "CaS", "space_group": "Fm-3m", "share_of_atoms": 0.4, "formation_energy_eV_per_atom": -2.485, "structure_is_from": "the Materials Project"}], "energy_above_that_mixture_meV_per_atom": 51}, "structure": {"cell": {"a": 4.339, "c": 5.82}, "sites": [["Ca", "1a", 0, 0, 0], ["H", "2d", "1/3", "2/3", 0.4609], ["S", "2d", "1/3", "2/3", 0.2301]], "relaxed_in": "r²SCAN+rVV10", "before_relaxation": {"source": "a calculated one, made by putting other elements into a structure from the Materials Project or the Crystallography Open Database and relaxing it with the learned potential PET-OMat", "space_group": "P-3m1", "cell": {"a": 4.411, "c": 6.065}, "sites": [["Ca", "1a", 0, 0, 0], ["H", "2d", "1/3", "2/3", 0.4409], ["S", "2d", "1/3", "2/3", 0.2185]]}}, "notes_on_the_results": {"notes": ["Through its 6 S, Ca shares edges with 6 Ca.", "The strongest bonds, judged by their lengths, form layers, and the shortest contact between those is H–H at 2.55 Å.", "No moments survive from a start with parallel spins.", "The band gap is indirect, from Γ to M. The least direct gap lies at a point near k = (0, 0.02, 0.14). Here k is in the reciprocal axes of the conventional cell."]}, "run_times": {"relaxation_and_ground_state": ["The learned potential PET-MAD, first guess at the structure, which DFT may not use (5 atoms): 14 s on 4 vCPUs (AMD EPYC).", "r²SCAN+rVV10 single point (5 atoms, 108 k-points, spin-polarised): 8 s on 4 vCPUs (Intel Xeon).", "r²SCAN+rVV10 relaxation (5 atoms, 108 k-points, 7 steps): 13 s on 4 vCPUs (Intel Xeon).", "r²SCAN+rVV10 relaxation (5 atoms, 525 k-points, 2 steps): 5 s on 16 vCPUs (Intel Xeon).", "r²SCAN+rVV10 single point with band energies, 3 runs (5 atoms, 108 k-points): from 7 s (bands at 20 k-points) to 9 s (bands at 104 k-points) on 4 vCPUs (Intel Xeon), summing to 23 s.", "Together these used 5.2 vCPU-minutes."]}}